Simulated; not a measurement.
{"formula": "Cs2RbBi2Cl9", "space_group": "P321", "property": "orbital make-up of the electronic states", "method": {"name": "r²SCAN+rVV10, with Löwdin's projections of the states", "program": "our DFT code", "known_error": "In our tests on 61 crystals, our DFT code and VASP agreed within 0.05 eV on a centre and 1 point on a share nine times in ten, but another choice of orbitals often changes a share by 10 to 60% of itself, and typically moves a centre by 0.1 eV, or by 0.3 for an early metal's d and 0.7 for a metal's p."}, "notes": ["Our DFT code projects the states on free atoms' orbitals, made orthogonal by Löwdin's method, and our own script averages over energy, so counts and shares are approximate.", "A shell's centre is the mean energy of the middle 80% of its filled states, over all its element's atoms, and its marks are the means around their 10% and 90% points. Its count includes its share of the bonds, so a formally empty shell has one too.", "Energies are from the valence-band top, and states are counted down to −17 eV. A shell may have gaps between its marks, so its centre is a mean and needn't be a level. Weight in a distant band can pull a mark far out, and the centre too.", "The shares of the highest filled and the lowest empty state are means over any states that are degenerate with them. Those within 0.3 eV can differ, since a flatter band nearby can outweigh that state.", "The rest of the states lies in shells that aren't named, such as most elements' outer s, or in no orbital, as between the atoms. Most metals' empty p shells aren't projected on, so their neighbours' counts and shares take in part of that weight.", "The empty d shell of Cs isn't projected on, so the other atoms' shares take in part of that weight.", "These states are calculated without spin–orbit coupling, which would split Bi 6p, Cs 5p and Rb 4p.", "The remaining notes are on the crystal's structure and ground state.", "Without spin–orbit coupling, the gap in r²SCAN+rVV10 of a compound of Pb, Bi or Po can be far wider than the real one, as it is in PbTe and Bi₂Te₃.", "With spin–orbit coupling a gap in r²SCAN+rVV10 is usually too narrow, so it needn't be nearer the real one than the gap without."], "values": {"filled_shells": {"Cs 5p": {"electrons_per_atom": 6.0, "centre_eV": -6.78, "lower_mark_eV": -6.8, "upper_mark_eV": -6.7}, "Rb 4p": {"electrons_per_atom": 6.0, "centre_eV": -9.68, "lower_mark_eV": -9.7, "upper_mark_eV": -9.6}, "Bi 6s": {"electrons_per_atom": 2.0, "centre_eV": -9.06, "lower_mark_eV": -13.8, "upper_mark_eV": -1.1}, "Bi 6p": {"electrons_per_atom": 1.9, "centre_eV": null, "lower_mark_eV": null, "upper_mark_eV": -2.5}, "Cl 3p": {"electrons_per_atom": 5.5, "centre_eV": -1.92, "lower_mark_eV": -3.5, "upper_mark_eV": -1.1}}, "shares_within_0.3_eV_of_the_valence_band_top_percent": {"Cl 3p": 79, "Bi 6s": 18, "Bi 6p": 1, "the rest": 1}, "shares_within_0.3_eV_of_the_conduction_band_bottom_percent": {"Bi 6p": 67, "Cl 3p": 21, "Bi 6s": 1, "the rest": 12}, "shares_of_the_highest_filled_state_percent": {"Cl 3p": 79, "Bi 6s": 20, "the rest": 1}, "shares_of_the_lowest_empty_state_percent": {"Bi 6p": 67, "Cl 3p": 19, "Bi 6s": 1, "the rest": 13}}, "structure": {"cell": {"a": 7.523, "c": 9.361}, "sites": [["Cs", "2d", "1/3", "2/3", 0.3409], ["Rb", "1a", 0, 0, 0], ["Bi", "2d", "1/3", "2/3", 0.8105], ["Cl", "3e", 0.453, 0, 0], ["Cl", "6g", 0.152, 0.8204, 0.6632]], "relaxed_in": "r²SCAN+rVV10", "starting_structure": "a calculated one, made by putting other elements into a structure from the Materials Project or the Crystallography Open Database and relaxing it with the learned potential PET-OMat"}, "ground_state": {"method": "r²SCAN+rVV10", "program": "our DFT code", "energy_above_hull_meV_per_atom": 15, "magnetic_order": "none"}, "notes_on_the_results": {"notes": ["Part of Bi 6p lies far down, among the s bands, which pull its lower mark down to −14.4 eV, and can pull its centre too, which comes out at −5.03 eV, so neither is given as a value.", "The highest energy at which Cs 5p holds most of the states is −6.69 eV, and the next band begins 2.40 eV above that. The highest energy at which Rb 4p holds most of the states is −9.64 eV, with no empty range between that and the next filled states."]}, "run_times": {"this_property": ["Our DFT code, r²SCAN+rVV10 single point with density of states (14 atoms, 48 k-points, 486-point k-mesh for the density of states): 49 s on 16 vCPUs (Intel Xeon)."]}}